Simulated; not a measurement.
{"formula": "C15H15ClCuN3", "space_group": "Cmc2_1", "property": "effective masses", "method": {"name": "r²SCAN+rVV10 without spin–orbit coupling or phonons, as the bare bands' conductivity masses, averaged over each edge's carriers at 300 K", "program": "The DFT code and BoltzTraP2 26.3.1"}, "notes": ["A carrier's mass is the harmonic mean over directions.", "The distance to the next band is the least at one k-point, among the states within 0.1 eV of the edge.", "A density-of-states mass gives the effective density of states at 300 K, and can lie under the conductivity mass where a band isn't parabolic.", "Values are capped at 50 mₑ. A heavier mass is only rough, and the interpolation's noise can make it far too light.", "Coordinates of k are in the reciprocal axes of the conventional cell.", "The remaining notes are on the crystal's structure and ground state.", "r²SCAN binds monovalent Cu in halides too weakly against divalent Cu and the metal, by 0.3 to 0.5 eV for each Cu atom in our tests against measurement. So it makes the real CuCl, CuBr and CuI unstable, and halides with less Cu too stable.", "r²SCAN+rVV10 puts Cu's and Ag's filled d levels too high, so such a compound's gap is typically 0.6 to 1.1 eV too narrow, and can close."], "structure": {"cell": {"a": 13.936, "b": 9.708, "c": 11.438}, "sites": [["N", "4a", 0, 0.2167, 0], ["N", "8b", 0.1207, 0.0283, 0.3598], ["H", "4a", 0, 0.0692, 0.1312], ["H", "4a", 0, 0.2376, 0.2932], ["H", "4a", 0, 0.377, 0.8833], ["H", "4a", 0, 0.4384, 0.5374], ["H", "4a", 0, 0.4915, 0.2451], ["H", "8b", 0.0937, 0.1292, 0.5164], ["H", "8b", 0.1597, 0.0594, 0.7031], ["H", "8b", 0.1466, 0.2548, 0.839], ["H", "8b", 0.1883, 0.4241, 0.684], ["H", "8b", 0.2418, 0.2701, 0.5107], ["Cu", "4a", 0, 0.0777, 0.8726], ["C", "4a", 0, 0.1791, 0.1133], ["C", "4a", 0, 0.2741, 0.2039], ["C", "4a", 0, 0.3523, 0.9757], ["C", "4a", 0, 0.4136, 0.1775], ["C", "4a", 0, 0.4534, 0.0608], ["C", "8b", 0.144, 0.1192, 0.4442], ["C", "8b", 0.1811, 0.0151, 0.2688], ["C", "8b", 0.2116, 0.3154, 0.8458], ["C", "8b", 0.2266, 0.1985, 0.4403], ["C", "8b", 0.235, 0.4093, 0.7587], ["Cl", "4a", 0, 0.2139, 0.6948]], "relaxed_in": "r²SCAN+rVV10", "starting_structure": "a measured one from the Crystallography Open Database"}, "values": {"electron_mass_mₑ": 8.3, "electron_masses_by_direction_mₑ": {"along b": 5.3, "along a": 8.5, "along c": 18}, "electron_density_of_states_mass_mₑ": 7.7, "effective_density_of_conduction_states_at_300_K_per_cm3": 5.3e+20, "conduction_bottom_at": "zone-boundary point k = (1, 0, 0)", "distance_to_the_next_conduction_band_eV": 0.0, "hole_mass_mₑ": "over 50", "hole_masses_by_direction_mₑ": {"along b": "over 50", "along c": "over 50", "along a": "over 50"}, "hole_density_of_states_mass_mₑ": 22, "effective_density_of_valence_states_at_300_K_per_cm3": 2.5e+21, "valence_top_at": "zone-boundary point k = (0.5, 0.5, 0)", "distance_to_the_next_valence_band_eV": 0.0}, "ground_state": {"method": "r²SCAN+rVV10", "program": "dft", "energy_above_hull_meV_per_atom": 208, "magnetic_order": "none"}, "notes_on_the_results": {"notes": ["Holes, whose edge lies at the zone-boundary point k = (0.5, 0.5, 0): 62 mₑ along b, 81 along c and 130 along a, with a harmonic mean of 83. Their density-of-states mass, with all bands and valleys, is 21.7 mₑ. At the edge's own wavevector, the next band lies 0.02 eV lower. Among the states within 0.1 eV of the edge, that vertical distance falls to zero.", "The remaining notes are on the crystal's structure and ground state.", "Its volume ends 6% smaller than in the measured structure from which it began. The calculation leaves out thermal and zero-point expansion."], "on_the_method": {"known_error": "We have no test on crystals of molecules or on bands as narrow as its electrons' and holes', whose masses depend strongly on the functional, and whose real carriers often hop as small polarons."}}, "run_times": {"this_property": ["r²SCAN+rVV10 single point with band energies, 5 runs (70 atoms, 16 k-points): from 35 s (bands at 18 k-points) to 5.7 min (bands at 320 k-points) on 16 vCPUs (Intel Xeon), summing to 14 min.", "BoltzTraP2, band interpolation and Boltzmann transport (70 atoms, 12 bands, 128 irreducible k-points): 5 s on 4 vCPUs (AMD EPYC).", "Together these used 3.8 vCPU-hours."]}}